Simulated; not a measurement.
{"formula": "Li2CoGeO4", "space_group": "Pc", "property": "Bader charges", "method": {"name": "r²SCAN+U (U = 2.3 eV on Co), with Bader's analysis of the density", "program": "our DFT code", "known_error": "In our tests on over 100 crystals, our DFT code's and VASP's mean charges of an element differed by 0.01 e in the median, and by about 0.3 e at most, in perchlorates, where our DFT code's match a calculation with all the electrons."}, "notes": ["A Bader charge is not an oxidation state: in a salt it's usually smaller, and in an alloy it also counts how the atoms share the space.", "Our own script averages the atoms' charges, and gives any maximum of the density on a bond between two like atoms of a non-metal or metalloid to those atoms.", "The remaining notes are on the crystal's structure and ground state.", "In our tests on oxides, the gap in r²SCAN with a U missed measured ones by 0.5 eV on average, and was about as often too wide as too narrow.", "r²SCAN+U can choose the wrong magnetic order, or give one to a crystal that really has none."], "values": {"mean_charges_e": {"Li": 0.9, "Co": 1.33, "Ge": 2.42, "O": -1.39}, "mean_basin_volumes_Å3": {"Li": 3.0, "Co": 11.2, "Ge": 7.8, "O": 15.5}}, "structure": {"cell": {"a": 5.021, "b": 5.459, "c": 8.085, "beta": 128.3}, "sites": [["Li", "2a", 0, 0.1626, 0], ["Li", "2a", 0.2507, 0.3273, 0.7513], ["Co", "2a", 0.7443, 0.3348, 0.2457], ["Ge", "2a", 0.4938, 0.1676, 0.5002], ["O", "2a", 0.1429, 0.1746, 0.5005], ["O", "2a", 0.3739, 0.3229, 0.2716], ["O", "2a", 0.6068, 0.1371, -0.001], ["O", "2a", 0.8371, 0.3187, 0.7288]], "relaxed_in": "r²SCAN+U (U = 2.3 eV on Co)", "starting_structure": "a calculated one from the Alexandria database"}, "ground_state": {"method": "r²SCAN+U", "program": "our DFT code", "energy_above_hull_meV_per_atom": 0, "magnetic_order": "antiferromagnetic"}, "run_times": {"this_property": ["Our DFT code, r²SCAN+U single point with Bader charges (32 atoms, 120 k-points, spin-polarised): 89 s on 16 vCPUs (Intel Xeon)."]}}